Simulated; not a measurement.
{"formula": "ZnHPO4·H2O", "space_group": "P-1", "property": "orbital make-up of the electronic states", "method": {"name": "r²SCAN+rVV10, with Löwdin's projections of the states", "program": "our DFT code", "known_error": "In our tests on 61 crystals, our DFT code and VASP agreed within 0.05 eV on a centre and 1 point on a share nine times in ten, but another choice of orbitals often changes a share by 10 to 60% of itself, and typically moves a centre by 0.1 eV, or by 0.3 for an early metal's d and 0.7 for a metal's p."}, "notes": ["Our DFT code projects the states on free atoms' orbitals, made orthogonal by Löwdin's method, and our own script averages over energy, so counts and shares are approximate.", "A shell's centre is the mean energy of the middle 80% of its filled states, over all its element's atoms, and its marks are the means around their 10% and 90% points. Its count includes its share of the bonds, so a formally empty shell has one too.", "What a shell has below the lowest energy that is counted, as in the 2s bands of N, O and F, is left out, so its count can be short.", "In our tests against measurement (in arXiv:1505.05245 and arXiv:2007.11150), r²SCAN put the d states of Zn and Cd 1.6 to 3.2 eV too high.", "Energies are from the valence-band top, and states are counted down to −12 eV, or −17 for Zn 3d. A shell may have gaps between its marks, so its centre is a mean and needn't be a level. Weight in a distant band can pull a mark far out, and the centre too.", "The shares of the highest filled and the lowest empty state are means over any states that are degenerate with them. Those within 0.3 eV can differ, since a flatter band nearby can outweigh that state.", "The remaining notes are on the crystal's structure and ground state.", "The gap in r²SCAN+rVV10 is typically 20 to 30% too narrow, by our tests."], "caution": "Some of these results are doubtful; see the notes after them.", "structure": {"cell": {"a": 6.389, "b": 7.648, "c": 12.286, "alpha": 72.59, "beta": 80.38, "gamma": 81.11}, "sites": [["Zn", "2i", 0.0043, 0.0542, 0.3016], ["Zn", "2i", 0.1413, 0.675, 0.9471], ["Zn", "2i", 0.3476, 0.8828, 0.0905], ["H", "2i", -0.0008, 0.79, 0.5286], ["H", "2i", 0.1802, 0.2867, 0.369], ["H", "2i", 0.1783, 0.5235, 0.7758], ["H", "2i", 0.2752, 1.0151, 0.5128], ["H", "2i", 0.3019, 0.2954, 0.6953], ["H", "2i", 0.3436, 0.6678, 0.7527], ["H", "2i", 0.3611, 0.4076, 0.4971], ["H", "2i", 0.3779, 0.0602, 0.6045], ["H", "2i", 0.3511, 0.4996, 0.2106], ["P", "2i", 0.1501, 0.1362, 0.8652], ["P", "2i", 0.3141, 0.6798, 0.3656], ["P", "2i", 0.3444, 0.287, 0.1132], ["O", "2i", 0.0624, 0.8115, 0.0675], ["O", "2i", 0.0968, 0.1832, 0.4043], ["O", "2i", 0.1408, 0.9708, 0.822], ["O", "2i", 0.1216, 0.8083, 0.3966], ["O", "2i", 0.1616, 0.4058, 0.0496], ["O", "2i", 0.1809, 0.3118, 0.7589], ["O", "2i", 0.1947, 0.6468, 0.7816], ["O", "2i", 0.2715, 0.4758, 0.4345], ["O", "2i", 0.3019, 0.9668, 0.5928], ["O", "2i", 0.2814, 0.0925, 0.1758], ["O", "2i", 0.3321, 0.0994, 0.9379], ["O", "2i", 0.3416, 0.6841, 0.2387], ["O", "2i", 0.3719, 0.3632, 0.2165], ["O", "2i", 0.4446, 0.7102, 0.966], ["O", "2i", 0.4796, 0.2797, 0.6019]], "relaxed_in": "r²SCAN+rVV10", "starting_structure": "a calculated one from the Materials Project"}, "values": {"filled_shells": {"Zn 3d": {"electrons_per_atom": 10.0, "centre_eV": -3.73, "lower_mark_eV": -5.3, "upper_mark_eV": -1.7}, "H 1s": {"electrons_per_atom": 0.4, "centre_eV": -7.43, "lower_mark_eV": -9.1, "upper_mark_eV": -4.3}, "P 3p": {"electrons_per_atom": 1.1, "centre_eV": -5.35, "lower_mark_eV": -7.9, "upper_mark_eV": -2.4}, "O 2p": {"electrons_per_atom": 5.1, "centre_eV": -3.39, "lower_mark_eV": -7.5, "upper_mark_eV": -0.7}}, "shares_within_0.3_eV_of_the_valence_band_top_percent": {"O 2p": 83, "Zn 3d": 15, "the rest": 2}, "shares_within_0.3_eV_of_the_conduction_band_bottom_percent": {"H 1s": 22, "O 2p": 3, "the rest": 75}, "shares_of_the_highest_filled_state_percent": {"O 2p": 84, "Zn 3d": 14, "the rest": 1}, "shares_of_the_lowest_empty_state_percent": {"H 1s": 23, "O 2p": 2, "the rest": 76}}, "ground_state": {"method": "r²SCAN+rVV10", "program": "our DFT code", "energy_above_hull_meV_per_atom": 0, "magnetic_order": "none"}, "notes_on_the_results": {"notes": ["The rest of the states lies in shells that aren't named, such as most elements' outer s, or in no orbital, as between the atoms. At the conduction-band bottom it is so large that the named shells are a poor description. Most metals' empty p shells aren't projected on, so their neighbours' counts and shares take in part of that weight."]}, "run_times": {"this_property": ["Our DFT code, r²SCAN+rVV10 single point with density of states (60 atoms, 48 k-points, 360-point k-mesh for the density of states): 3.1 min on 16 vCPUs (AMD EPYC)."]}}